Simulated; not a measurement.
{"formula": "LaCuOS", "space_group": "P4/nmm", "property": "relaxed structure and ground state", "method": {"name": "r²SCAN0", "program": "dft", "in_general": "The crystal is relaxed with density functional theory in a plane-wave PAW code, using r²SCAN0, a hybrid of r²SCAN with a quarter of exact exchange, with spin. DFT starts from a learned potential's guess (PET-MAD or PET-OMat) where that lies near the starting structure, and from the starting structure too where the guess goes far. A few collinear magnetic orders are tried wherever a moment survives, and the relaxation keeps the starting symmetry unless such an order lowers it. All this is at 0 K, for perfectly ordered crystals, without zero-point energy, spin–orbit coupling, a Hubbard U or long-range dispersion forces. Here r²SCAN relaxes each crystal first and searches its magnetic orders. r²SCAN0 then relaxes it again on a coarser k-mesh, and its energy is corrected to the usual mesh by the change that r²SCAN shows between the two. In HSE06, where we tested it, that leaves an error of about 2 meV per atom in an insulator, and up to 20 in a metal. Where both functionals give a crystal no moments and a gap of over 0.15 eV, and r²SCAN shows that the coarser mesh displaces its structure, that is corrected in the same way."}, "structure": {"origin_choice": 2, "cell": {"a": 3.98, "c": 8.549}, "sites": [["La", "2c", 0.25, 0.25, 0.3534], ["Cu", "2a", 0.75, 0.25, 0], ["O", "2b", 0.75, 0.25, 0.5], ["S", "2c", 0.25, 0.25, 0.8395]], "relaxed_in": "r²SCAN0", "starting_structure": "a measured one from the Crystallography Open Database", "before_relaxation": {"space_group": "P4/nmm", "origin_choice": 2, "cell": {"a": 3.996, "c": 8.517}, "sites": [["La", "2c", 0.25, 0.25, 0.3522], ["Cu", "2a", 0.75, 0.25, 0], ["O", "2b", 0.75, 0.25, 0.5], ["S", "2c", 0.25, 0.25, 0.839]]}}, "values": {"volume_Å3_per_atom": 16.93, "density_g_per_cm3": 6.14, "formation_energy_eV_per_atom": -2.406, "band_gap_eV": 3.92, "least_direct_gap_eV": 3.92, "magnetic_order": "none"}, "measured": ["Measured at an unlisted temperature: a = 3.996 Å and c = 8.517 Å (Ueda and Hosono, Thin Solid Films 411, 115, 2002; COD 1532334). The relaxed volume is 0.4% smaller. In the measured cell, the relaxed fractional coordinates put every atom within 0.01 Å of its measured place."], "notes_on_the_results": {"notes": ["Relaxed LaCuOS: space group P4/nmm, 8 atoms in the primitive cell, 16.93 Å³ per atom, 6.14 g/cm³", "Neighbours: La has 4 O at 2.35 Å and 4 S at 3.26 Å. Cu has 4 S at 2.42 Å and 4 Cu at 2.81 Å [CuS₄ tetrahedron]. O has 4 La at 2.35 Å. S has 4 Cu at 2.42 Å and 4 La at 3.26 Å. The shortest La–Cu distance is 3.62 Å and La–La 3.77 Å.", "Formation energy: −2.406 eV per atom, from double hcp La (space group P6_3/mmc), fcc Cu (space group Fm-3m), O₂ molecules and orthorhombic S₈ (space group Fddd).", "Magnetism: no moments.", "r²SCAN had relaxed the crystal to 16.90 Å³ per atom.", "Band gap (r²SCAN0): 3.92 eV, direct, at Γ. On this structure r²SCAN's gap is 1.99 eV, and direct."]}, "run_times": {"this_calculation": ["r²SCAN single point, 4 runs (8 atoms): from 7 s (64 k-points, spin-polarised) to 14 s (294 k-points) on 4 vCPUs (Intel Xeon), summing to 37 s.", "r²SCAN relaxation (8 atoms, 64 k-points, 5 steps): 8 s on 4 vCPUs (Intel Xeon).", "r²SCAN0 relaxation (8 atoms, 75 k-points, 5 steps): 22 s on 16 vCPUs (AMD EPYC).", "r²SCAN single point with band energies, 2 runs (8 atoms, 64 k-points): 9 s (bands at 3 k-points) and 14 s (bands at 63 k-points) on 4 vCPUs (Intel Xeon).", "r²SCAN0 single point with band energies (8 atoms, 64 k-points, bands at 1 k-point): 26 s on 16 vCPUs (Intel Xeon).", "Together these used 17 vCPU-minutes."]}}